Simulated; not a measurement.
{"formula": "TiV2Pt", "space_group": "P4_2/mmc", "property": "orbital make-up of the electronic states", "method": {"name": "r²SCAN, with Löwdin's projections of the states", "program": "our DFT code", "known_error": "In our tests on 61 crystals, our DFT code and VASP agreed within 0.05 eV on a centre and 1 point on a share nine times in ten, but another choice of orbitals often changes a share by 10 to 60% of itself, and typically moves a centre by 0.1 eV, or by 0.3 for an early metal's d and 0.7 for a metal's p."}, "notes": ["Our DFT code projects the states on free atoms' orbitals, made orthogonal by Löwdin's method, and our own script averages over energy, so counts and shares are approximate.", "A shell's centre is the mean energy of the middle 80% of its filled states, over all its element's atoms, and its marks are the means around their 10% and 90% points. Its count includes its share of the bonds, so a formally empty shell has one too.", "Energies are from the Fermi level, and states are counted down to −12 eV, or −17 for Ti 3d and V 3d. A shell may have gaps between its marks, so its centre is a mean and needn't be a level. Weight in a distant band can pull a mark far out, and the centre too.", "Densities of states are of both spins, and are converged to about 5%, except beside narrow peaks and in dips. Those at the Fermi level are averaged over about 0.1 eV, so beside a steep edge they take in its tail.", "The rest of the states lies in shells that aren't named, such as most elements' outer s, or in no orbital, as between the atoms. Most metals' empty p shells aren't projected on, so their neighbours' counts and shares take in part of that weight.", "These states are calculated without spin–orbit coupling, which would split Pt 5d."], "caution": "The crystal's structure or ground state is in some doubt; see the notes after the results.", "values": {"filled_shells": {"Ti 3d": {"electrons_per_atom": 3.0, "centre_eV": -1.75, "lower_mark_eV": -5.0, "upper_mark_eV": -0.4}, "V 3d": {"electrons_per_atom": 3.9, "centre_eV": -1.65, "lower_mark_eV": -4.6, "upper_mark_eV": -0.5}, "Pt 5d": {"electrons_per_atom": 8.8, "centre_eV": -4.63, "lower_mark_eV": -5.2, "upper_mark_eV": -3.0}}, "states_at_the_fermi_level_per_eV_per_atom": 0.73, "mean_states_per_eV_per_atom_in_ranges_from_the_fermi_level": {"−1.5 to 0 eV": 1.28, "−0.3 to 0 eV": 0.69, "0 to 0.3 eV": 0.87, "0 to 1.5 eV": 1.03}, "shares_at_the_fermi_level_percent": {"V 3d": 59, "Ti 3d": 24, "Pt 5d": 8, "the rest": 9}, "states_at_the_fermi_level_per_eV_per_atom_of_its_element": {"Ti 3d": 0.7, "V 3d": 0.85, "Pt 5d": 0.23}}, "structure": {"cell": {"a": 4.852, "c": 4.888}, "sites": [["Ti", "2e", 0, 0, 0.25], ["V", "4k", 0.2508, 0.5, 0.5], ["Pt", "2c", 0, 0.5, 0]], "relaxed_in": "r²SCAN", "starting_structure": "a calculated one from the Open Quantum Materials Database"}, "ground_state": {"method": "r²SCAN", "program": "our DFT code", "energy_above_hull_meV_per_atom": 16, "magnetic_order": "antiferromagnetic"}, "notes_on_the_results": {"notes": ["Within 1.5 eV of the Fermi level the density of states, per eV and atom and averaged over about 0.1 eV, is highest (2.07) at −1.45 eV. It stays above half of that from −1.73 to −0.73 eV, which reaches beyond those 1.5 eV. Within 1.5 eV of the Fermi level it is lowest (0.67) at −0.15 eV.", "The remaining notes are on the crystal's structure and ground state.", "Another structure of this formula, one from OQMD in space group Ama2, lies 8 meV per atom below the crystal.", "DFT often gives a metal weak moments that the real one lacks, so this one's may not be real."]}, "run_times": {"this_property": ["Our DFT code, r²SCAN single point with density of states (8 atoms, 448 k-points, 14×14×14 k-mesh for the density of states, spin-polarised): 2.3 min on 16 vCPUs (AMD EPYC)."]}}